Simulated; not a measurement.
{"formula": "RuMo2Se4", "space_group": "P-1", "property": "point defect", "of": {"defect": "As on Se's site", "site": ["Se", "2i", 0.1222, 0.285, 0.8825]}, "method": {"name": "r²SCAN supercell at one k-point, searched from several starting structures in PBEsol, corrected for its size, and set against HSE06's band edges", "program": "VASP 6.6.1, with our DFT code for the band edges and the permittivity, and pydefect 0.10.1 for the correction", "known_error": "Twenty-four acceptors' levels were 0.26 eV from measured ones on average, and mostly too deep; formation energies were 0.5 eV off for Schottky and Frenkel pairs, nearly all in halides, and a like calculation of neutral oxygen vacancies was 0.8 eV off."}, "notes": ["This method has missed carriers that trap themselves on low-spin Co in its oxides, so it may miss one on Ru here, and a level near a band edge may in truth be deeper.", "Only the nearest neighbours are listed, so longer bonds may be left out."], "caution": "Some of these results are doubtful; see the notes after them.", "structure": {"cell": {"a": 6.705, "b": 6.709, "c": 6.814, "alpha": 92.14, "beta": 94.38, "gamma": 94.02}, "sites": [["Ru", "2i", 0.0504, 0.4108, 0.238], ["Mo", "2i", 0.0845, 0.7625, 0.448], ["Mo", "2i", 0.2633, 0.4589, 0.5906], ["Se", "2i", 0.1222, 0.285, 0.8825], ["Se", "2i", 0.2304, 0.1311, 0.3809], ["Se", "2i", 0.2769, 0.7873, 0.7835], ["Se", "2i", 0.3705, 0.6265, 0.2716]], "relaxed_in": "r²SCAN", "starting_structure": "a calculated one from the Materials Project"}, "values": {"host_band_gap_eV": 0.91, "stable_charges": [0, -1], "transition_levels": [{"charges": "0/-1", "above_valence_band_eV": 0.16, "below_conduction_band_eV": 0.76}], "formation_energy_with_fermi_level_at_valence_band_top_eV": {"0": 0.96, "-1": 1.12}, "formation_energy_with_fermi_level_in_mid_gap_eV": 0.66, "growth_for_these_energies": {"favours_the_defect": "most", "chemical_potentials_from_elements_at_0_K_eV": {"As": -0.56, "Se": -1.06}, "in_equilibrium_with": ["solid MoSe₂ from the Materials Project", "solid Mo₅As₄ from the Materials Project", "solid RuAs₂ from the Materials Project"]}, "unpaired_electrons": {"0": 1, "-1": 0}}, "ground_state": {"method": "r²SCAN", "program": "our DFT code", "energy_above_hull_meV_per_atom": 0, "magnetic_order": "none"}, "notes_on_the_results": {"notes": ["Charges from +1 to −1 were calculated, in a supercell of 56 atoms whose images lie 10.9 Å apart. There, at one mean-value k-point, away from Γ, VASP relaxed ten defect structures with PBEsol, and then, with r²SCAN, the best at each charge that the defect held. A relaxation stops, often at its first step in the second functional, once it is predicted to gain under 4 meV more in the first or 8 meV in the second, and that gain is counted. One that runs out of steps may have up to 50 meV left. The size correction (after Kumagai and Oba) uses a static permittivity of 13.6 to 18.0 by axis. Of three sites it is on the one that is lowest at a charge of −1, by 0.02 and 0.36 eV in PBEsol. Its other charges were started only there, and on another site its levels may differ. Of the four sites that Se has, only three were calculated.", "Aligned by the mean electrostatic potential, HSE06's valence-band top lies 0.16 eV below r²SCAN's, and its conduction-band bottom 0.16 eV above r²SCAN's, whose gap is 0.59 eV with the supercell's settings. Unless it is said below, a deep level stays put while those edges move, so its depth changes by that edge's shift.", "At a charge of 0 the hole has a wide orbital made of the band's own states, so that hole's energy is counted from the valence-band top, and moves with it from r²SCAN to HSE06.", "At a charge of −1, it has 2 Mo at 2.54 Å and 2 Ru at 2.55 to 2.58 Å, where Se had 2 Ru at 2.55 to 2.63 Å and 2 Mo at 2.55 Å. At a charge of 0, with one unpaired electron and 57% of the atoms' spin on three Mo, one As and one Ru, it has 2 Mo at 2.50 to 2.62 Å and 2 Ru at 2.54 Å, where Se had 2 Ru at 2.55 to 2.63 Å and 2 Mo at 2.55 Å.", "The following capture's numbers are only for information, and aren't settled, since a carrier has a wide orbital, which so small a cell confines. At a charge of 0 the defect can capture an electron from the conduction-band bottom, which frees 0.75 eV. The atoms then move, by 1.3 amu^½ Å in mass-weighted distance, and give 0.09 eV to phonons, so the emission peaks at 0.67 eV. By the forces that set off that motion, the phonons' mean energy is 25 meV, and so the Huang–Rhys factor is 3.4. That makes the band 0.11 eV wide at half its height in the cold, and 0.16 eV at 300 K. The two states' parabolas cross 1.3 eV up, which is the classical barrier to capture without light. Any error in HSE06's gap passes into these energies.", "With the Fermi level at the valence-band top, the formation energy is 1.03 eV at a charge of +1. By these runs that charge is never stable, and in a larger cell the defect may not keep it.", "The remaining notes are on the crystal's structure and ground state.", "At its size, the gap in r²SCAN is typically 20 to 40% too narrow, by our tests, and can be under half the real one."]}, "run_times": {"this_property": ["Our DFT code, r²SCAN single point (14 atoms, 36 k-points): 13 s on 4 vCPUs (AMD EPYC).", "Our DFT code, HSE06 single point with band energies (14 atoms, 48 k-points, bands at 1 k-point): 6.0 min on 16 vCPUs (AMD EPYC).", "Our DFT code, HSE06 single point (14 atoms, 48 k-points): 3.4 min on 16 vCPUs (Intel Xeon).", "Our DFT code, r²SCAN single point with band energies (14 atoms, 72 k-points, bands at 4 k-points): 12 s on 16 vCPUs (Intel Xeon).", "Our DFT code, r²SCAN DFPT Γ-point phonons, permittivity and Born charges with their ground state (14 atoms, 128 k-points, further k-points of its own for the field's response): 6.6 min on 16 vCPUs (AMD EPYC).", "pydefect, finite-size charge corrections, 12 runs: 2 to 3 s each on 4 vCPUs (AMD EPYC), summing to 35 s.", "Its runs, timed or not, include those on the perfect crystal, and any on an element, but not those behind its hull of competing phases."]}}